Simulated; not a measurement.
{"material": "Pnma PdSi(011) on P6/mmm AlB₂(0001)", "family": "joints between two conductors", "design": {"substrate": "AlB2", "film": "PdSi", "fit": 1}, "method": "One abrupt interface between two stoichiometric slabs in vacuum, at 0 K, with the film strained to the substrate. Indices are on the axes of each space group's standard setting. Each crystal was relaxed beforehand in r²SCAN+rVV10 in VASP. The learned potential PET-MAD ranked its faces and endings, and with D3 chose the arrangement, and but for magnetic metals and some other magnets set the film's thinning and inner displacements and each slab's far face, which DFT holds as they are. r²SCAN+rVV10 in our DFT code (PAW, 480 eV, dipole correction) relaxed up to 6 Å on each side of the interface, and the same atoms of each slab alone, for up to three pairs of endings. The values are those of the pair with the highest work of separation less the cost of its two cuts, which is the potential's less what the bare slabs gain in DFT.", "check_against_measurements": {"summary": "The works were compared with published values for 30 pairs. The 6 pairs of solid elements, whose values rest on estimated surface energies, were 0.27 J/m² off (root mean square), but the 24 of a metal on a carbide, nitride or boride, mostly measured as liquid drops and then raised by 28% (the median by which the solid metals' calculated surface energies exceed their liquids' measured surface tensions), were 1.3 J/m² too high on average, and their differences hardly beat predicting none (1.15 against 1.26 J/m²). The work functions of 41 faces, nearly all of elements, were 0.31 eV off, and 0.11 eV too low on average. Works between other compounds, and the distance, are unchecked. About a fifth of the library was added after this comparison: most of its magnets, ordered alloys and semimetals, every crystal of over 24 atoms, and those with Pr, Nd or a noble gas.", "properties": {"work of separation": {"bar": "missed, with an error in a change of 1.18 J/m², against a bar of 0.45 and 1.44 for predicting no change", "least_change_taken_as_resolved": "1.45 J/m²"}, "contact potential": {"bar": "missed, with an error in a change of 0.41 eV, against a bar of 0.30 and 0.82 for predicting no change", "least_change_taken_as_resolved": "0.45 eV"}}}, "warnings": ["Nothing tests how far the two crystals would react in time, or whether this interface could be grown. Other faces, endings or oxygen contents can give very different values."], "substrate": {"formula": "AlB2", "space_group": "P6/mmm", "lattice_lengths_A": [2.988, 2.988, 3.265], "face": "(0001)", "cells_in_the_ending": 1, "outer_planes_before_relaxing": "B₂, Al at 1.6 Å", "on_the_relaxed_bare_face": "each element's outermost atom lies at a depth of 0.0 Å for B and 1.5 Å for Al", "bare_work_function_eV": 6.08}, "film": {"formula": "PdSi", "space_group": "Pnma", "lattice_lengths_A": [5.599, 3.411, 6.148], "face": "(011)", "cells_in_the_ending": 1, "outer_planes_before_relaxing": "Si₂, Pd₂ at 0.8 Å, Pd₂ at 1.1 Å, Si₂ at 1.9 Å", "on_the_relaxed_bare_face": "each element's outermost atom lies at a depth of 0.0 Å for Si and 0.8 Å for Pd", "note": "The lattice lengths are the unstrained crystal's, and the bare levels the strained film's.", "bare_work_function_eV": 4.88}, "fit": "3 cells of PdSi(011) on 15 of AlB₂(0001), with [11-1] along [1-210], in 116.0 Å² and 276 atoms; the film is strained by −0.2% and −1.5% in the plane and +0.9% along its normal", "values": {"work_of_separation_J_per_m2": 2.17, "shortest_distance_across_A": 1.97, "contact_potential_eV": -1.2}, "standard_errors": {}, "definitions": {"work_of_separation_J_per_m2": "The energy to part the interface into two relaxed slabs, with the film still strained.", "shortest_distance_across_A": "The shortest distance between an atom of the substrate and one of the film.", "contact_potential_eV": "The film's work function less the substrate's, on the bare faces that join."}, "search": ["the learned potential PET-MAD, with D3's dispersion, relaxed 32 placings of 2 pairs of endings, and has a work of separation of 2.28 J/m² for this one", "AlB₂ ends, before relaxing and in one cell of its face, in B₂, Al at 1.6 Å", "PdSi ends, before relaxing and in one cell of its face, in Si₂, Pd₂ at 0.8 Å, Pd₂ at 1.1 Å, Si₂ at 1.9 Å"], "other_endings": ["in the same DFT with AlB₂ ending in Al, B₂ at 1.6 Å, which ranks 0.28 J/m² behind: contact potential +0.33 eV and work of separation 1.92 J/m², with a bare work function of 4.56 eV for AlB₂ and Si–Al nearest across (its joined cell's furthest atom, of Al, moved 1.14 Å; less sure, for the start of a reaction or of mixing)"], "bonding": "shortest distance across 1.97 Å (Si–B, the film's atom first); contacts within 1.17 times their covalent radii and 0.7 Å of both atoms' shortest: Si–B 8.6 per nm² at 1.97–2.28 Å, Pd–B 5.2 per nm² at 2.51–2.61 Å", "structure": {"cell_A": [[-4.482, -7.764, 0.0], [10.459, -7.764, 0.0], [0.0, 0.0, 38.4]], "symbols": "Al B B Al B B Al B B Al B B Al B B Al B B Al B B Al B B Al B B Al B B Al B B Al B B Al B B Al B B Al B B Al B B Al B B Al B B Al B B Al B B Al B B Al B B Al B B Al B B Al B B Al B B Al B B Al B B Al B B Al B B Al B B Al B B Al B B Al B B Al B B Al B B Al B B Al B B Al B B Al B B Al B B Al B B Al B B Al B B Al B B Al B B Al B B Al B B Al B B Al B B Al B B Al B B Al B B Al B B Al B B Al B B Al B B Al B B Al B B Al B B Si Si Pd Pd Pd Pd Si Si Si Si Pd Pd Pd Pd Si Si Si Si Pd Pd Pd Pd Si Si Si Si Pd Pd Pd Pd Si Si Si Si Pd Pd Pd Pd Si Si Si Si Pd Pd Pd Pd Si Si Si Si Pd Pd Pd Pd Si Si Si Si Pd Pd Pd Pd Si Si Si Si Pd Pd Pd Pd Si Si Si Si Pd Pd Pd Pd Si Si Si Si Pd Pd Pd Pd Si Si Si Si Pd Pd Pd Pd Si Si", "substrate_atoms": 180, "positions_from_the_learned_potential_A": [[0.0, -10.34, 7.33], [0.0, -8.62, 9.12], [1.5, -9.49, 9.12], [-0.0, -10.35, 10.7], [0.0, -8.63, 12.33], [1.49, -9.49, 12.33], [0.0, -10.35, 13.96], [0.01, -8.63, 15.57], [1.5, -9.5, 15.56], [0.01, -10.36, 17.23], [0.0, -8.63, 18.77], [1.51, -9.49, 18.59], [-1.49, -7.75, 7.33], [-1.49, -6.04, 9.12], [0.01, -6.9, 9.12], [-1.5, -7.76, 10.7], [-1.49, -6.04, 12.33], [0.0, -6.9, 12.33], [-1.49, -7.76, 13.96], [-1.49, -6.04, 15.59], [0.01, -6.91, 15.58], [-1.48, -7.77, 17.26], [-1.48, -6.05, 18.76], [-0.0, -6.91, 18.78], [7.48, -12.93, 7.33], [7.48, -11.21, 9.12], [-1.49, -4.31, 9.12], [7.47, -12.94, 10.7], [7.47, -11.21, 12.33], [-1.49, -4.31, 12.33], [-2.99, -5.18, 13.96], [7.48, -11.22, 15.59], [-1.48, -4.32, 15.56], [7.46, -12.95, 17.23], [7.47, -11.23, 18.82], [-1.49, -4.32, 18.63], [4.49, -12.93, 7.33], [4.49, -11.21, 9.12], [5.98, -12.07, 9.12], [4.48, -12.94, 10.7], [4.48, -11.21, 12.33], [5.98, -12.08, 12.33], [4.48, -12.94, 13.96], [4.49, -11.22, 15.57], [5.98, -12.08, 15.58], [4.47, -12.93, 17.21], [4.48, -11.26, 18.81], [5.98, -12.1, 18.84], [2.99, -10.34, 7.33], [2.99, -8.62, 9.12], [4.49, -9.49, 9.12], [2.99, -10.35, 10.7], [2.99, -8.63, 12.33], [4.48, -9.49, 12.33], [2.99, -10.35, 13.96], [2.99, -8.63, 15.58], [4.49, -9.5, 15.56], [3.0, -10.38, 17.22], [2.99, -8.62, 18.74], [4.47, -9.52, 18.68], [1.5, -7.75, 7.33], [1.5, -6.04, 9.12], [3.0, -6.9, 9.12], [1.49, -7.76, 10.7], [1.49, -6.04, 12.33], [2.99, -6.9, 12.33], [1.49, -7.76, 13.96], [1.5, -6.05, 15.57], [3.0, -6.91, 15.58], [1.49, -7.75, 17.22], [1.48, -6.06, 18.81], [2.99, -6.9, 18.78], [0.0, -5.17, 7.33], [0.0, -3.45, 9.12], [1.5, -4.31, 9.12], [-0.0, -5.17, 10.7], [0.0, -3.45, 12.33], [1.49, -4.31, 12.33], [0.0, -5.18, 13.96], [0.01, -3.46, 15.57], [1.5, -4.32, 15.57], [0.0, -5.2, 17.22], [0.0, -3.45, 18.71], [1.49, -4.34, 18.74], [8.97, -10.34, 7.33], [8.97, -8.62, 9.12], [0.01, -1.72, 9.12], [8.96, -10.35, 10.7], [8.96, -8.63, 12.33], [0.0, -1.73, 12.33], [-1.49, -2.59, 13.96], [8.97, -8.63, 15.57], [0.0, -1.73, 15.57], [8.96, -10.35, 17.24], [8.97, -8.64, 18.77], [0.0, -1.71, 18.77], [5.98, -10.34, 7.33], [5.98, -8.62, 9.12], [7.48, -9.49, 9.12], [5.98, -10.35, 10.7], [5.98, -8.63, 12.33], [7.47, -9.49, 12.33], [5.98, -10.35, 13.96], [5.98, -8.64, 15.6], [7.48, -9.5, 15.58], [5.98, -10.36, 17.28], [5.99, -8.64, 18.8], [7.49, -9.5, 18.8], [4.49, -7.75, 7.33], [4.49, -6.04, 9.12], [5.98, -6.9, 9.12], [4.48, -7.76, 10.7], [4.48, -6.04, 12.33], [5.98, -6.9, 12.33], [4.48, -7.76, 13.96], [4.49, -6.04, 15.59], [5.98, -6.9, 15.59], [4.48, -7.76, 17.24], [4.48, -6.04, 18.8], [5.97, -6.9, 18.78], [2.99, -5.17, 7.33], [2.99, -3.45, 9.12], [4.49, -4.31, 9.12], [2.99, -5.17, 10.7], [2.99, -3.45, 12.33], [4.48, -4.31, 12.33], [2.99, -5.18, 13.96], [2.99, -3.46, 15.55], [4.48, -4.32, 15.59], [2.98, -5.2, 17.24], [2.98, -3.47, 18.57], [4.48, -4.32, 18.82], [1.5, -2.58, 7.33], [-2.98, -8.62, 9.12], [-1.49, -9.49, 9.12], [1.49, -2.58, 10.7], [-2.99, -8.63, 12.33], [-1.49, -9.49, 12.33], [1.49, -2.59, 13.96], [-2.99, -8.63, 15.58], [-1.49, -9.5, 15.58], [1.48, -2.58, 17.22], [-2.99, -8.65, 18.79], [-1.5, -9.5, 18.78], [5.98, -15.52, 7.33], [5.98, -13.8, 9.12], [-2.98, -6.9, 9.12], [5.98, -15.52, 10.7], [5.98, -13.8, 12.33], [-2.99, -6.9, 12.33], [0.0, 0.0, 13.96], [5.98, -13.81, 15.56], [-2.98, -6.91, 15.57], [0.01, -0.02, 17.22], [5.97, -13.83, 18.63], [-2.99, -6.93, 18.75], [7.48, -7.75, 7.33], [7.48, -6.04, 9.12], [8.97, -6.9, 9.12], [7.47, -7.76, 10.7], [7.47, -6.04, 12.33], [8.96, -6.9, 12.33], [7.47, -7.76, 13.96], [7.47, -6.04, 15.55], [8.97, -6.9, 15.57], [7.47, -7.78, 17.23], [7.47, -6.04, 18.62], [8.96, -6.92, 18.69], [5.98, -5.17, 7.33], [1.5, -11.21, 9.12], [3.0, -12.07, 9.12], [5.98, -5.17, 10.7], [1.49, -11.21, 12.33], [2.99, -12.08, 12.33], [5.98, -5.18, 13.96], [1.5, -11.22, 15.58], [2.99, -12.08, 15.57], [5.96, -5.18, 17.25], [1.49, -11.23, 18.84], [2.99, -12.08, 18.76], [6.84, -10.85, 31.07], [3.27, -11.27, 31.06], [5.21, -12.49, 30.3], [7.45, -8.61, 30.3], [7.07, -5.71, 30.02], [4.88, -9.71, 30.02], [7.51, -12.63, 29.37], [9.04, -6.92, 29.38], [5.43, -11.35, 28.22], [1.9, -11.88, 28.22], [3.85, -13.07, 27.44], [-2.41, -6.54, 27.43], [5.66, -6.33, 27.1], [3.44, -10.23, 27.11], [6.07, -13.19, 26.32], [7.62, -7.51, 26.31], [3.95, -11.96, 25.27], [6.89, -9.88, 25.26], [6.84, -5.9, 24.48], [-3.88, -7.16, 24.47], [6.18, -12.08, 24.14], [1.96, -10.85, 24.22], [4.57, -13.79, 23.42], [-2.33, -5.53, 23.36], [2.44, -12.6, 22.26], [5.45, -10.43, 22.28], [7.36, -11.7, 21.49], [9.55, -7.68, 21.63], [4.74, -12.59, 21.35], [0.56, -11.47, 21.18], [7.65, -6.55, 20.52], [6.63, -13.9, 20.54], [-1.63, -8.26, 31.07], [9.74, -8.68, 31.06], [1.22, -2.14, 30.3], [-1.02, -6.03, 30.3], [-1.4, -3.12, 30.02], [-3.59, -7.12, 30.02], [-0.96, -10.04, 29.37], [0.58, -4.33, 29.38], [-3.04, -8.76, 28.22], [8.37, -9.29, 28.22], [-0.14, -2.72, 27.44], [4.07, -3.95, 27.43], [7.66, -11.5, 27.1], [9.91, -7.65, 27.11], [2.08, -2.84, 26.32], [-0.85, -4.92, 26.31], [-0.02, -1.62, 25.26], [-1.57, -7.29, 25.25], [-1.62, -3.31, 24.46], [2.59, -4.57, 24.45], [2.21, -1.74, 24.14], [8.44, -8.27, 24.18], [0.61, -3.43, 23.32], [-0.33, -10.72, 23.34], [8.93, -9.96, 22.24], [-3.04, -7.89, 22.25], [-1.11, -9.14, 21.49], [1.12, -5.13, 21.49], [0.71, -2.24, 21.18], [7.02, -8.83, 21.14], [-0.87, -4.03, 20.54], [2.69, -3.52, 20.51], [4.85, -5.67, 31.07], [1.28, -6.1, 31.06], [3.22, -7.31, 30.3], [0.97, -11.2, 30.3], [0.59, -8.29, 30.02], [2.89, -4.53, 30.02], [5.52, -7.45, 29.37], [2.57, -9.51, 29.38], [3.44, -6.17, 28.22], [-0.1, -6.71, 28.22], [1.85, -7.9, 27.44], [6.06, -9.13, 27.43], [-0.81, -8.91, 27.1], [1.45, -5.06, 27.11], [4.08, -8.01, 26.32], [1.15, -10.1, 26.31], [1.96, -6.78, 25.26], [4.88, -4.71, 25.26], [0.37, -8.48, 24.45], [4.59, -9.73, 24.47], [4.2, -6.91, 24.13], [-0.02, -5.66, 24.13], [2.58, -8.58, 23.39], [6.15, -8.1, 23.32], [0.48, -7.39, 22.21], [3.43, -5.32, 22.22], [5.35, -6.57, 21.41], [3.08, -10.32, 21.74], [2.74, -7.51, 21.17], [-1.45, -6.26, 21.22], [1.16, -9.24, 20.51], [4.64, -8.85, 20.54]], "relaxed_positions_A": [[0.0, -10.34, 7.33], [0.0, -8.62, 9.12], [1.5, -9.49, 9.12], [-0.0, -10.35, 10.7], [0.0, -8.63, 12.33], [1.49, -9.49, 12.33], [0.0, -10.35, 13.96], [0.01, -8.63, 15.56], [1.49, -9.49, 15.55], [0.02, -10.36, 17.26], [0.0, -8.63, 18.76], [1.51, -9.49, 18.61], [-1.49, -7.75, 7.33], [-1.49, -6.04, 9.12], [0.01, -6.9, 9.12], [-1.5, -7.76, 10.7], [-1.49, -6.04, 12.33], [0.0, -6.9, 12.33], [-1.49, -7.76, 13.96], [-1.49, -6.04, 15.58], [-0.0, -6.9, 15.56], [-1.48, -7.76, 17.3], [-1.47, -6.05, 18.78], [0.0, -6.91, 18.75], [7.48, -12.93, 7.33], [7.48, -11.21, 9.12], [-1.49, -4.31, 9.12], [7.47, -12.94, 10.7], [7.47, -11.21, 12.33], [-1.49, -4.31, 12.33], [-2.99, -5.18, 13.96], [7.47, -11.22, 15.59], [-1.5, -4.32, 15.56], [7.46, -12.95, 17.27], [7.48, -11.23, 18.81], [-1.49, -4.32, 18.64], [4.49, -12.93, 7.33], [4.49, -11.21, 9.12], [5.98, -12.07, 9.12], [4.48, -12.94, 10.7], [4.48, -11.21, 12.33], [5.98, -12.08, 12.33], [4.48, -12.94, 13.96], [4.49, -11.21, 15.57], [5.98, -12.08, 15.57], [4.48, -12.92, 17.25], [4.48, -11.25, 18.78], [5.98, -12.1, 18.82], [2.99, -10.34, 7.33], [2.99, -8.62, 9.12], [4.49, -9.49, 9.12], [2.99, -10.35, 10.7], [2.99, -8.63, 12.33], [4.48, -9.49, 12.33], [2.99, -10.35, 13.96], [2.99, -8.63, 15.58], [4.48, -9.49, 15.56], [3.01, -10.39, 17.26], [2.99, -8.62, 18.75], [4.48, -9.51, 18.69], [1.5, -7.75, 7.33], [1.5, -6.04, 9.12], [3.0, -6.9, 9.12], [1.49, -7.76, 10.7], [1.49, -6.04, 12.33], [2.99, -6.9, 12.33], [1.49, -7.76, 13.96], [1.5, -6.04, 15.56], [2.99, -6.9, 15.57], [1.49, -7.74, 17.26], [1.49, -6.06, 18.76], [2.98, -6.9, 18.8], [0.0, -5.17, 7.33], [0.0, -3.45, 9.12], [1.5, -4.31, 9.12], [-0.0, -5.17, 10.7], [0.0, -3.45, 12.33], [1.49, -4.31, 12.33], [0.0, -5.18, 13.96], [0.0, -3.45, 15.57], [1.5, -4.31, 15.57], [0.01, -5.22, 17.25], [0.01, -3.45, 18.71], [1.49, -4.34, 18.72], [8.97, -10.34, 7.33], [8.97, -8.62, 9.12], [0.01, -1.72, 9.12], [8.96, -10.35, 10.7], [8.96, -8.63, 12.33], [0.0, -1.73, 12.33], [-1.49, -2.59, 13.96], [8.97, -8.63, 15.57], [-0.0, -1.73, 15.56], [8.96, -10.34, 17.28], [8.98, -8.63, 18.74], [0.01, -1.72, 18.77], [5.98, -10.34, 7.33], [5.98, -8.62, 9.12], [7.48, -9.49, 9.12], [5.98, -10.35, 10.7], [5.98, -8.63, 12.33], [7.47, -9.49, 12.33], [5.98, -10.35, 13.96], [5.98, -8.63, 15.6], [7.47, -9.49, 15.57], [6.0, -10.36, 17.32], [6.0, -8.63, 18.81], [7.49, -9.5, 18.82], [4.49, -7.75, 7.33], [4.49, -6.04, 9.12], [5.98, -6.9, 9.12], [4.48, -7.76, 10.7], [4.48, -6.04, 12.33], [5.98, -6.9, 12.33], [4.48, -7.76, 13.96], [4.49, -6.04, 15.59], [5.98, -6.9, 15.6], [4.48, -7.75, 17.28], [4.5, -6.04, 18.81], [5.97, -6.9, 18.79], [2.99, -5.17, 7.33], [2.99, -3.45, 9.12], [4.49, -4.31, 9.12], [2.99, -5.17, 10.7], [2.99, -3.45, 12.33], [4.48, -4.31, 12.33], [2.99, -5.18, 13.96], [2.99, -3.46, 15.55], [4.48, -4.31, 15.59], [2.99, -5.22, 17.29], [2.98, -3.47, 18.62], [4.49, -4.32, 18.82], [1.5, -2.58, 7.33], [-2.98, -8.62, 9.12], [-1.49, -9.49, 9.12], [1.49, -2.58, 10.7], [-2.99, -8.63, 12.33], [-1.49, -9.49, 12.33], [1.49, -2.59, 13.96], [-2.99, -8.63, 15.57], [-1.5, -9.49, 15.58], [1.49, -2.57, 17.25], [-2.98, -8.64, 18.77], [-1.5, -9.5, 18.78], [5.98, -15.52, 7.33], [5.98, -13.8, 9.12], [-2.98, -6.9, 9.12], [5.98, -15.52, 10.7], [5.98, -13.8, 12.33], [-2.99, -6.9, 12.33], [0.0, 0.0, 13.96], [5.98, -13.81, 15.55], [-2.99, -6.9, 15.57], [0.02, -0.04, 17.26], [5.97, -13.83, 18.63], [-2.98, -6.92, 18.77], [7.48, -7.75, 7.33], [7.48, -6.04, 9.12], [8.97, -6.9, 9.12], [7.47, -7.76, 10.7], [7.47, -6.04, 12.33], [8.96, -6.9, 12.33], [7.47, -7.76, 13.96], [7.48, -6.04, 15.55], [8.97, -6.9, 15.56], [7.48, -7.79, 17.26], [7.48, -6.04, 18.67], [8.97, -6.93, 18.68], [5.98, -5.17, 7.33], [1.5, -11.21, 9.12], [3.0, -12.07, 9.12], [5.98, -5.17, 10.7], [1.49, -11.21, 12.33], [2.99, -12.08, 12.33], [5.98, -5.18, 13.96], [1.5, -11.21, 15.57], [2.99, -12.08, 15.57], [5.96, -5.17, 17.3], [1.5, -11.22, 18.83], [3.0, -12.07, 18.75], [6.88, -10.82, 31.19], [3.31, -11.24, 31.19], [5.25, -12.46, 30.42], [7.49, -8.58, 30.43], [7.11, -5.68, 30.14], [4.92, -9.68, 30.14], [7.55, -12.6, 29.5], [9.08, -6.89, 29.5], [5.47, -11.32, 28.34], [1.94, -11.85, 28.34], [3.88, -13.04, 27.56], [-2.37, -6.51, 27.56], [5.7, -6.3, 27.23], [3.48, -10.2, 27.23], [6.11, -13.16, 26.44], [7.66, -7.48, 26.44], [3.94, -11.92, 25.37], [6.89, -9.88, 25.36], [6.86, -5.9, 24.56], [-3.86, -7.14, 24.55], [6.18, -12.07, 24.26], [1.94, -10.84, 24.32], [4.6, -13.79, 23.53], [-2.32, -5.49, 23.43], [2.41, -12.6, 22.33], [5.44, -10.44, 22.35], [7.36, -11.7, 21.59], [9.54, -7.66, 21.74], [4.72, -12.61, 21.47], [0.52, -11.48, 21.26], [7.67, -6.56, 20.57], [6.59, -13.9, 20.57], [-1.59, -8.23, 31.19], [9.78, -8.65, 31.19], [1.26, -2.11, 30.42], [-0.98, -6.0, 30.43], [-1.36, -3.09, 30.14], [-3.55, -7.09, 30.14], [-0.92, -10.01, 29.5], [0.61, -4.3, 29.5], [-3.0, -8.73, 28.34], [8.41, -9.26, 28.34], [-0.1, -2.69, 27.56], [4.11, -3.93, 27.56], [7.7, -11.47, 27.23], [9.95, -7.62, 27.23], [2.12, -2.81, 26.44], [-0.81, -4.89, 26.44], [-0.03, -1.59, 25.36], [-1.56, -7.29, 25.36], [-1.6, -3.3, 24.53], [2.6, -4.54, 24.51], [2.21, -1.72, 24.27], [8.43, -8.26, 24.29], [0.62, -3.4, 23.4], [-0.33, -10.67, 23.4], [8.91, -9.94, 22.31], [-3.06, -7.91, 22.32], [-1.11, -9.14, 21.57], [1.1, -5.09, 21.65], [0.67, -2.24, 21.23], [6.99, -8.84, 21.2], [-0.89, -4.05, 20.57], [2.66, -3.5, 20.56], [4.89, -5.64, 31.19], [1.32, -6.07, 31.19], [3.25, -7.28, 30.42], [1.01, -11.17, 30.43], [0.63, -8.26, 30.14], [2.93, -4.5, 30.14], [5.55, -7.42, 29.5], [2.61, -9.48, 29.5], [3.47, -6.14, 28.34], [-0.06, -6.68, 28.34], [1.89, -7.87, 27.56], [6.1, -9.1, 27.56], [-0.77, -8.88, 27.23], [1.49, -5.03, 27.23], [4.12, -7.98, 26.44], [1.19, -10.07, 26.44], [1.95, -6.74, 25.36], [4.88, -4.71, 25.37], [0.39, -8.47, 24.52], [4.59, -9.7, 24.54], [4.2, -6.88, 24.25], [-0.02, -5.64, 24.27], [2.6, -8.56, 23.46], [6.15, -8.06, 23.37], [0.47, -7.37, 22.27], [3.41, -5.35, 22.28], [5.34, -6.59, 21.47], [3.07, -10.31, 21.85], [2.71, -7.52, 21.21], [-1.49, -6.25, 21.3], [1.16, -9.28, 20.55], [4.59, -8.88, 20.58]], "largest_force_eV_per_A": 0.069}, "run_times": ["structure search with the learned potential PET-MAD and D3 (276 atoms): 907 s on 16 vCPUs (AMD EPYC).", "r²SCAN+rVV10 relaxation of a slab in our DFT code, 5 runs (96 to 276 atoms): 105 to 2,561 s each on 16 vCPUs (AMD EPYC, Intel Xeon).", "r²SCAN+rVV10 single point of a slab in our DFT code, 5 runs (96 to 276 atoms): 137 to 950 s each on 16 vCPUs (AMD EPYC, Intel Xeon)."]}